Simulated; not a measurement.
{"material": "Pm-3m YAg(110) on Pm-3m CoAl(110)", "family": "joints between two conductors", "design": {"substrate": "CoAl", "film": "YAg", "fit": 1}, "method": "One abrupt interface between two stoichiometric slabs in vacuum, at 0 K, with the film strained to the substrate. Indices are on the axes of each space group's standard setting. Each crystal was relaxed beforehand in r²SCAN+rVV10 in VASP. The learned potential PET-MAD ranked its faces and endings, and with D3 chose the arrangement, and but for magnetic metals and some other magnets set the film's thinning and inner displacements and each slab's far face, which DFT holds as they are. r²SCAN+rVV10 in our DFT code (PAW, 480 eV, dipole correction) relaxed up to 6 Å on each side of the interface, and the same atoms of each slab alone, for up to three pairs of endings. The values are those of the pair with the highest work of separation less the cost of its two cuts, which is the potential's less what the bare slabs gain in DFT.", "check_against_measurements": {"summary": "The works were compared with published values for 30 pairs. The 6 pairs of solid elements, whose values rest on estimated surface energies, were 0.27 J/m² off (root mean square), but the 24 of a metal on a carbide, nitride or boride, mostly measured as liquid drops and then raised by 28% (the median by which the solid metals' calculated surface energies exceed their liquids' measured surface tensions), were 1.3 J/m² too high on average, and their differences hardly beat predicting none (1.15 against 1.26 J/m²). The work functions of 41 faces, nearly all of elements, were 0.31 eV off, and 0.11 eV too low on average. Works between other compounds, and the distance, are unchecked. About a fifth of the library was added after this comparison: most of its magnets, ordered alloys and semimetals, every crystal of over 24 atoms, and those with Pr, Nd or a noble gas.", "properties": {"work of separation": {"bar": "missed, with an error in a change of 1.18 J/m², against a bar of 0.45 and 1.44 for predicting no change", "least_change_taken_as_resolved": "1.45 J/m²"}, "contact potential": {"bar": "missed, with an error in a change of 0.41 eV, against a bar of 0.30 and 0.82 for predicting no change", "least_change_taken_as_resolved": "0.45 eV"}}}, "warnings": ["Nothing tests how far the two crystals would react in time, or whether this interface could be grown. Other faces, endings or oxygen contents can give very different values."], "substrate": {"formula": "CoAl", "space_group": "Pm-3m", "lattice_lengths_A": [2.817, 2.817, 2.817], "face": "(110)", "cells_in_the_ending": 1, "outer_planes_before_relaxing": "CoAl, CoAl at 2.0 Å", "on_the_relaxed_bare_face": "each element's outermost atom lies at a depth of 0.0 Å for Al and 0.2 Å for Co", "bare_work_function_eV": 4.99}, "film": {"formula": "YAg", "space_group": "Pm-3m", "lattice_lengths_A": [3.61, 3.61, 3.61], "face": "(110)", "cells_in_the_ending": 1, "outer_planes_before_relaxing": "YAg, YAg at 2.6 Å", "on_the_relaxed_bare_face": "each element's outermost atom lies at a depth of 0.0 Å for Y and 0.4 Å for Ag", "note": "The lattice lengths are the unstrained crystal's, and the bare levels the strained film's.", "bare_work_function_eV": 3.45}, "fit": "2 cells of YAg(110) on 3 of CoAl(110), with [1-10] along [1-11], in 33.7 Å² and 56 atoms; the film is strained by −4.5% and −4.5% in the plane and +4.2% along its normal", "values": {"work_of_separation_J_per_m2": 3.0, "shortest_distance_across_A": 2.5, "contact_potential_eV": -1.54}, "standard_errors": {}, "definitions": {"work_of_separation_J_per_m2": "The energy to part the interface into two relaxed slabs, with the film still strained.", "shortest_distance_across_A": "The shortest distance between an atom of the substrate and one of the film.", "contact_potential_eV": "The film's work function less the substrate's, on the bare faces that join."}, "search": ["the learned potential PET-MAD, with D3's dispersion, relaxed 32 placings, and has a work of separation of 3.04 J/m² for this one", "CoAl ends, before relaxing and in one cell of its face, in CoAl, CoAl at 2.0 Å", "YAg ends, before relaxing and in one cell of its face, in YAg, YAg at 2.6 Å"], "other_endings": [], "bonding": "shortest distance across 2.50 Å (Y–Co, the film's atom first); contacts within 1.17 times their covalent radii and 0.7 Å of both atoms' shortest: Y–Co 8.9 per nm² at 2.50–3.21 Å, Ag–Co 5.9 per nm² at 2.64–2.66 Å, Ag–Al 11.9 per nm² at 2.91–3.05 Å, Y–Al 5.9 per nm² at 2.95–3.00 Å", "structure": {"cell_A": [[2.817, 3.983, 0.0], [-5.633, 3.983, 0.0], [0.0, 0.0, 38.4]], "symbols": "Co Al Co Al Co Al Co Al Co Al Co Al Co Al Co Al Co Al Co Al Co Al Co Al Co Al Co Al Co Al Co Al Co Al Co Al Y Ag Y Ag Y Ag Y Ag Y Ag Y Ag Y Ag Y Ag Y Ag Y Ag", "substrate_atoms": 36, "positions_from_the_learned_potential_A": [[-2.82, 5.98, 7.76], [-1.41, 3.99, 7.6], [-2.82, 3.98, 9.7], [-1.41, 5.97, 9.65], [-2.82, 5.97, 11.65], [-1.41, 3.98, 11.64], [-2.81, 3.98, 13.63], [-1.41, 5.97, 13.63], [-2.83, 5.98, 15.58], [-1.41, 3.98, 15.67], [-2.87, 3.92, 17.67], [-1.49, 5.95, 17.57], [0.0, 1.99, 7.76], [-4.22, 3.99, 7.6], [-2.82, 7.97, 9.7], [-4.22, 5.97, 9.65], [0.0, 1.99, 11.65], [-4.23, 3.98, 11.64], [-5.63, 3.98, 13.63], [1.41, 1.99, 13.62], [0.01, 1.99, 15.59], [-4.19, 3.99, 15.61], [-5.62, 3.98, 17.44], [1.4, 1.99, 17.69], [-2.82, 1.99, 7.76], [1.41, 3.99, 7.6], [0.0, 3.98, 9.7], [-1.41, 1.99, 9.65], [-2.82, 1.99, 11.65], [1.41, 3.98, 11.64], [-0.01, 3.99, 13.63], [-1.41, 1.99, 13.63], [-2.81, 1.99, 15.6], [1.37, 3.98, 15.61], [0.05, 4.05, 17.67], [-1.34, 2.02, 17.6], [-0.07, 0.09, 30.8], [-0.07, 3.07, 30.4], [1.34, 2.07, 27.97], [-1.48, 1.08, 28.21], [-0.07, 0.08, 25.37], [-0.07, 3.07, 25.37], [1.34, 2.08, 22.68], [-1.46, 1.08, 22.69], [2.73, 4.04, 19.91], [-0.14, 3.07, 20.15], [-2.89, 2.08, 30.8], [-2.89, 5.07, 30.4], [-1.48, 4.07, 27.97], [-4.29, 3.07, 28.21], [-2.89, 2.08, 25.37], [-2.89, 5.06, 25.37], [-1.48, 4.07, 22.78], [-4.31, 3.08, 22.7], [-2.89, 2.07, 20.15], [-2.84, 5.03, 20.13]], "relaxed_positions_A": [[-2.82, 5.98, 7.76], [-1.41, 3.99, 7.6], [-2.82, 3.98, 9.7], [-1.41, 5.97, 9.65], [-2.82, 5.97, 11.65], [-1.41, 3.98, 11.64], [-2.81, 3.98, 13.64], [-1.41, 5.97, 13.64], [-2.83, 5.97, 15.6], [-1.41, 3.98, 15.69], [-2.88, 3.91, 17.68], [-1.48, 5.94, 17.59], [0.0, 1.99, 7.76], [-4.22, 3.99, 7.6], [-2.82, 7.97, 9.7], [-4.22, 5.97, 9.65], [0.0, 1.99, 11.65], [-4.23, 3.98, 11.64], [-5.63, 3.98, 13.64], [1.41, 1.99, 13.63], [0.01, 1.99, 15.62], [-4.19, 3.98, 15.62], [-5.62, 3.98, 17.47], [1.4, 1.99, 17.72], [-2.82, 1.99, 7.76], [1.41, 3.99, 7.6], [0.0, 3.98, 9.7], [-1.41, 1.99, 9.65], [-2.82, 1.99, 11.65], [1.41, 3.98, 11.64], [-0.01, 3.98, 13.64], [-1.41, 1.99, 13.64], [-2.81, 1.99, 15.62], [1.38, 3.98, 15.63], [0.06, 4.06, 17.69], [-1.35, 2.02, 17.62], [-0.08, 0.1, 30.8], [-0.08, 3.08, 30.41], [1.33, 2.08, 27.98], [-1.48, 1.09, 28.22], [-0.08, 0.09, 25.37], [-0.08, 3.08, 25.37], [1.34, 2.09, 22.68], [-1.45, 1.09, 22.78], [2.72, 4.06, 19.97], [-0.15, 3.06, 20.12], [-2.89, 2.09, 30.8], [-2.89, 5.07, 30.41], [-1.48, 4.07, 27.98], [-4.3, 3.08, 28.22], [-2.89, 2.08, 25.37], [-2.89, 5.07, 25.37], [-1.48, 4.08, 22.79], [-4.32, 3.09, 22.79], [-2.89, 2.08, 20.19], [-2.83, 5.05, 20.09]], "largest_force_eV_per_A": 0.006}, "run_times": ["structure search with the learned potential PET-MAD and D3 (56 atoms): 95 s on 16 vCPUs (AMD EPYC).", "r²SCAN+rVV10 relaxation of a slab in our DFT code, 3 runs (20 to 56 atoms): 21 to 117 s each on 16 vCPUs (AMD EPYC).", "r²SCAN+rVV10 single point of a slab in our DFT code, 3 runs (20 to 56 atoms): 26 to 125 s each on 16 vCPUs (AMD EPYC)."]}